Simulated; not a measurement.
{"formula": "RbNa2BO3", "space_group": "Pmmn", "property": "point defect", "of": {"defect": "Si on B's site"}, "method": {"name": "HSE06 supercell at one k-point, with the atoms held where r²SCAN left them after a search in PBEsol, and corrected for its size", "program": "VASP 6.6.1, with our DFT code for the band gap and the permittivities, and pydefect 0.10.1 for the correction"}, "notes": ["Charges from +1 to −1 were calculated, in a supercell of 56 atoms whose images lie 10.0 Å apart. There, at one mean-value k-point, away from Γ, VASP relaxed nine defect structures with PBEsol, and then, with r²SCAN, the best at each charge that the defect held. A relaxation stops, often at its first step in the second functional, once it is predicted to gain under 4 meV more in the first or 8 meV in the second, and that gain is counted. One that runs out of steps may have up to 50 meV left. The size correction (after Kumagai and Oba) uses a static permittivity of 6.0 to 7.1 by axis.", "Only the nearest neighbours are listed, so longer bonds may be left out.", "The remaining notes are on the crystal's structure and ground state.", "The gap in r²SCAN is typically 20 to 30% too narrow, by our tests."], "caution": "Some of these results are doubtful; see the notes after them.", "values": {"host_band_gap_eV": 4.85, "stable_charges": [1, 0, -1], "transition_levels": [{"charges": "+1/0", "above_valence_band_eV": 2.52, "below_conduction_band_eV": 2.33}, {"charges": "0/-1", "above_valence_band_eV": 3.95, "below_conduction_band_eV": 0.9}]}, "structure": {"origin_choice": 2, "cell": {"a": 5.668, "b": 6.084, "c": 5.526}, "sites": [["Rb", "2a", 0.25, 0.25, 0.1104], ["Na", "4e", 0.25, 0.5187, 0.6343], ["B", "2b", 0.25, 0.75, 0.2133], ["O", "2b", 0.25, 0.75, 0.9639], ["O", "4f", 0.5398, 0.25, 0.655]], "relaxed_in": "r²SCAN", "starting_structure": "a measured one from the Crystallography Open Database"}, "ground_state": {"method": "r²SCAN", "program": "our DFT code", "energy_above_hull_meV_per_atom": 0, "magnetic_order": "none"}, "notes_on_the_results": {"notes": ["VASP then ran HSE06 on three of the defect's structures and on the perfect cell, with the atoms held. Those are the states that were stable in r²SCAN or might become so, and the hybrid hasn't tested any other charge. The valence-band top is the perfect cell's highest level, moved by r²SCAN's step from its k-point to the true top, and the gap of 4.9 eV is HSE06's by our DFT code.", "As the Fermi level rises through the gap, the defect's charge goes from +1 to 0, then −1. (+1/0) lies 2.52 eV above the valence-band top and 2.33 eV below the conduction-band bottom. (0/−1) lies 3.95 eV above the valence-band top and 0.90 eV below the conduction-band bottom.", "Counting from the valence-band top, the study from r²SCAN's energies, in the same gap, has (+1/0) at 2.43 eV; (0/−1) at 3.99 eV.", "At a charge of +1, it has 3 O at 1.56 Å, where B had 3 O at 1.39 Å. At a charge of 0, with one unpaired electron and 93% of the atoms' spin on one Si, one Rb and three O, it has 3 O at 1.62 Å, where B had 3 O at 1.39 Å. At a charge of −1, it has 3 O at 1.66 to 1.69 Å, where B had 3 O at 1.39 Å, and lies 0.3 Å off the site.", "HSE06 often makes so wide a gap too narrow, by a few tenths of an eV or, in the widest, by over 2 eV, so levels may lie further from one edge or both than is given, and one just inside the true gap may be missed."], "on_the_method": {"known_error": "Twenty donors' levels were 0.13 eV from measured ones on average, but the eight deeper than 0.1 eV were 0.3 off and the worst 1.2."}}, "run_times": {"this_property": ["Our DFT code, r²SCAN single point (14 atoms, 54 k-points): 8 s on 4 vCPUs (AMD EPYC).", "Our DFT code, HSE06 single point (14 atoms, 36 k-points): 22 s on 16 vCPUs (AMD EPYC).", "Our DFT code, r²SCAN single point with band energies (14 atoms, 108 k-points, bands at 4 k-points): 9 s on 4 vCPUs (AMD EPYC).", "Our DFT code, r²SCAN DFPT Γ-point phonons, permittivity and Born charges with their ground state (14 atoms, 54 k-points, further k-points of its own for the field's response): 25 s on 16 vCPUs (AMD EPYC).", "pydefect, finite-size charge corrections, 10 runs: 2 to 3 s each on 4 vCPUs (AMD EPYC), summing to 27 s.", "Its runs, timed or not, include those on the perfect crystal, and the semilocal search for the defect's structures."]}}